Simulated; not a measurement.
{"formula": "LaMg2Cu2Sn2", "space_group": "R-3m", "property": "Bader charges", "method": {"name": "r²SCAN, with Bader's analysis of the density", "program": "our DFT code", "known_error": "In our tests on over 100 crystals, our DFT code's and VASP's mean charges of an element differed by 0.01 e in the median, and by about 0.3 e at most, in perchlorates, where our DFT code's match a calculation with all the electrons."}, "notes": ["A Bader charge is not an oxidation state: in a salt it's usually smaller, and in an alloy it also counts how the atoms share the space.", "Our own script averages the atoms' charges, and gives any maximum of the density on a bond between two like atoms of a non-metal or metalloid to those atoms.", "Electrons between the atoms, as in an electride, count as an atom's unless the density has a maximum there.", "The values leave out spin–orbit coupling."], "values": {"mean_charges_e": {"La": 1.45, "Mg": 1.49, "Cu": -0.63, "Sn": -1.58}, "mean_basin_volumes_Å3": {"La": 24.1, "Mg": 7.5, "Cu": 21.1, "Sn": 36.2}}, "structure": {"cell": {"a": 4.526, "c": 26.024}, "sites": [["La", "3a", 0, 0, 0], ["Mg", "6c", 0, 0, 0.1349], ["Cu", "6c", 0, 0, 0.4174], ["Sn", "6c", 0, 0, 0.252]], "relaxed_in": "r²SCAN", "starting_structure": "a calculated one from the Alexandria database"}, "ground_state": {"method": "r²SCAN", "program": "our DFT code", "energy_above_hull_meV_per_atom": 46, "magnetic_order": "none"}, "run_times": {"this_property": ["Our DFT code, r²SCAN single point with Bader charges (7 atoms, 722 k-points): 37 s on 4 vCPUs (AMD EPYC)."]}}